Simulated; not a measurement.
{"formula": "Sc2MgHfRh4", "space_group": "R-3m", "property": "optical response and colour of a metal", "method": {"name": "r²SCAN", "program": "dft", "known_error": "In our tests on 21 metals, its reflectance near 633 nm missed the measured one by 4 percentage points in the median, but by 19 to 28 in copper, TiN and AuAl₂, and in an earlier test by 38 in VN."}, "notes": ["The spectrum is that of independent particles, without local fields or spin–orbit coupling. The free electrons' damping isn't calculated, but taken as 0.1 eV. The transitions between bands are smeared by 0.1 eV, and their lifetimes, which would smooth peaks and dips, are left out.", "A reflectance is a flat surface's at normal incidence, and the colour is that of its mirror reflection in daylight. They and ε are means over polarisations. The film is free-standing and has that mean ε, and the sunlight is AM1.5G. The sphere is far smaller than the wavelength, and a value for a range is a mean over photon energy. The dip is the lowest clear local minimum from 390 to 750 nm, and its place is only rough.", "The lowest plasmon is taken as the first energy at which ε₁ rises through zero with an ε₂ under 2, or under 5 if that zero is sharp. The strongest peak of energy loss can lie far higher. Over 8 eV ε₁ often grazes zero, so the plasmon can be many eV wide, and another zero could have counted. Its energy hasn't been tested against measurement."], "structure": {"cell": {"a": 4.521, "c": 22.055}, "sites": [["Sc", "6c", 0, 0, 0.2549], ["Mg", "3a", 0, 0, 0], ["Hf", "3b", 0, 0, 0.5], ["Rh", "6c", 0, 0, 0.1271], ["Rh", "6c", 0, 0, 0.3777]], "relaxed_in": "r²SCAN", "starting_structure": "a calculated one from the Alexandria database"}, "values": {"unscreened_plasma_energy_of_free_electrons_eV": 3.85, "least_unscreened_plasma_energy_over_polarisations_eV": 3.7, "polarisation_of_plasmon_and_onset": "none, as they are those of the mean ε", "lowest_plasmon_eV": 12.34, "interband_onset_eV": null, "reflectance_percent": {"450 nm": 33, "550 nm": 44, "633 nm": 56, "650 nm": 57}, "permittivity_at_633_nm": {"ε1": -5.0, "ε2": 12}, "dip_in_reflectance": {"wavelength_nm": 450, "reflectance_percent": 33}, "interband_ε2": {"0.5 eV": 91, "0.75 eV": 51, "1 eV": 42, "1.25 eV": 32, "1.5 eV": 21, "2 eV": 11, "3 eV": 9.2, "5 eV": 14}, "plasmonic_quality_−ε1/ε2_at_633_nm": 0.42, "colour_CIELAB": {"L*": 73, "a*": 6, "b*": 14, "C*": 16}, "sunlight_absorbed_by_an_opaque_piece_percent": 42, "daylight_through_a_10_nm_film_percent": 42, "width_of_hyperbolic_range_eV": 0.0, "absorption_of_a_small_sphere_in_water_um2_per_um3": {"400 to 700 nm": 20, "700 to 1350 nm": 5.4}, "mean_interband_ε2_from_800_to_2500_nm": 43}, "ground_state": {"method": "r²SCAN", "program": "dft", "energy_above_hull_meV_per_atom": 8, "magnetic_order": "none"}, "notes_on_the_results": {"notes": ["The free electrons' plasma energy is 3.85 eV (3.9 across c and 3.7 along c). The mean ε₁ first rises through zero at 2.37 eV, but with an ε₂ of 8.5 that is too damped to count as a plasmon. The lowest zero that is sharp, or has little loss, is the plasmon at 12.34 eV.", "Up to 8 eV, the mean ε₂ of the transitions between bands has a local peak of 18 at 4.6 eV. It is already over 1 at 0.3 eV, the lowest energy that is looked at, so no onset is given. A clear window, in which it stays under 1 just above the plasmon, is looked for only where the plasmon lies under 5 eV.", "At 633 nm, depending on the polarisation, it reflects 57% across c and 54% along c, a contrast of 2 points by the unrounded values.", "Between 0.5 and 5 eV, a small sphere of it in water absorbs with its most prominent peak at 2.32 eV, where its cross-section for each volume is 26 μm² per μm³ and ε is −0.58 + 8.0i. By 5 eV that cross-section has risen further, to 38. The sphere's plasmon needs ε₁ near −3.5 and a small ε₂.", "From 4.63 eV to 4.72 eV, ε₁ is negative for one polarisation and positive for another. But to count as hyperbolic it has to be larger in size than ε₂ in both, and no such range is 0.05 eV wide. Within that stretch it comes nearest at 4.68 eV, where ε is −0.95 + 18i across c and 1.1 + 19i along c."]}, "run_times": {"this_property": ["r²SCAN single point with independent-particle optics (8 atoms, 500 k-points, 75 empty bands, k·p interpolation between the k-points): 62 min on 4 vCPUs (AMD EPYC)."]}}